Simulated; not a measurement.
{"title": "GaCl₃(g) → GaCl₂* + Cl*, at two bonded surface atoms (bare Ga and bare As) on GaAs(111)A-2×2", "sort": "dissociative adsorption", "process": "epitaxy on GaAs from the vapour, or its doping, pretreatment or contamination", "equation": "GaCl₃(g) → GaCl₂* + Cl*", "surface": "GaAs(111)A-2×2: one Ga vacancy in each 2×2 unit. It is clean. The site is two bonded surface atoms (Ga and As), which are bare. In the equation, * marks a group on the surface.", "molecules": ["gallium trichloride"], "series": [{"series": "dissociative adsorption, as the face changes (reaction: GaCl₃(g) → GaCl₂* + Cl*; crystal: GaAs; cover of the other sites: none)", "what_changes": "the face", "here": "(111)A-2×2, at two bonded surface atoms (bare Ga and bare As)"}, {"series": "dissociative adsorption, as the reaction changes (crystal: GaAs; face: (111)A-2×2; cover of the other sites: none; at two bonded surface atoms (bare Ga and bare As))", "what_changes": "the reaction", "here": "GaCl₃(g) → GaCl₂* + Cl*"}, {"series": "dissociative adsorption, as the crystal changes (reaction: GaCl₃(g) → GaCl₂* + Cl*; face: (111)A-2×2; cover of the other sites: none; site: two bonded surface atoms)", "what_changes": "the crystal", "here": "GaAs, at two bonded surface atoms (bare Ga and bare As)"}], "method": {"slab": "The slab has 8 atomic layers, and was built at the bulk's r²SCAN+rVV10 lattice constants. Its lowest two layers are held, as is the underside's ending of H on three dangling bonds in four. The top's reconstruction and cover were chosen, and weren't tested against others. For this record DFT relaxed all but the 33 held atoms of the slab's 102 (Ga₄₅As₄₈H₉), in a periodic cell of 13.83 by 13.83 Å at 60° (1.66 nm²) that is 27.5 Å high.", "dft": "Plane-wave PAW DFT in our DFT code, with a cutoff of 510 eV (around which the plane waves fade out), a 2×2 mesh of k-points shifted from Γ by 0.5 and 0.5 of a step, Gaussian smearing of 0.02 eV and a dipole correction. Each gas is one molecule in a box, at the same cutoff. Structures were converged on r²SCAN+rVV10's own forces, to 0.03 eV/Å unless a doubt says otherwise, by our optimiser, in which a learned potential only chooses the next point. Each energy is then a single point with a search for lower electronic states, magnetic ones included. The values in HSE06-D3(BJ), rev-vdW-DF2, RPBE and ωB97M-V are such single points on r²SCAN+rVV10's structures, and not those methods' own minima or saddles. RPBE has no dispersion term, so can put a state that dispersion binds, as it does a large adsorbed molecule, far too high.", "search": "Paths were searched with the potential PET-MAD (PET-MAD-S 1.6, learned from r²SCAN without spin), with D3(BJ) added. From 2 choices of reacting atoms it relaxed 104 poses with the bonds half made, tried to climb from 17 of them to saddles, and drove the bonds from 10 other starts, and found 17 paths, repeats included. The choices were of these sorts: GaCl₂ goes to the Ga atom and Cl to the As atom; GaCl₂ goes to the As atom and Cl to the Ga atom. 2 of the lowest paths were then tried in DFT. The record gives one that runs downhill from the gas if there is one, and otherwise the lowest, preferring those without side reactions. Each saddle has a negative curvature in DFT, and was followed down on both sides. A lower path, or another reaction altogether, may exist. Any barrier between the gas and the path's start wasn't searched for in DFT.", "zero_point_terms": "They are harmonic, from the vibrations of 10 atoms at and around the reacting bonds, with all the others held. Each is for r²SCAN+rVV10's own states, and needn't suit a method whose value is between others.", "warnings": "The optimiser's points go through the program's interface for dynamics, which can warn of a trajectory's energy whenever the search jumps to an unrelated structure. A real change of electronic state at a given structure shows against its single point, and is then listed as a doubt."}, "known_errors": ["This sort of step missed our check against measurements. Against 3 measured activation energies of hydrides' and HCl's sticking on Si(001) and Ge(001), with zero-point terms added and the lowest of our mechanisms for each, r²SCAN+rVV10 was off by 0.33 eV on average (98% of their mean size), and too low in each. On the same structures the error was 0.26 eV (77%) in HSE06-D3(BJ), 0.21 eV (62%) in rev-vdW-DF2, 0.19 eV (57%) in RPBE. An apparent activation energy of sticking is only a rough measure of the saddle's energy from the gas.", "In 94 random steps of this kind, a second search with two to four times the tries found a path more than 0.1 eV lower, or one with no barrier, in 6, where barriers averaged 1.0 eV. Six slower ones hadn't ended, and neither search can find a mechanism that wasn't among its routes.", "On our structures, mostly of non-metals, VASP's single points repeated 133 of r²SCAN+rVV10's barriers to 0.008 eV on average (1% of their mean size), and 159 reaction energies to 0.012 eV (1%). A finer k-mesh moved such values by under 0.01 eV on average (under 1%), and by 0.17 eV at most.", "Energies are electronic ones, extrapolated to no smearing, with no zero-point, thermal or entropy terms and no spin–orbit coupling. They hold for this slab and coverage, and the slab's size wasn't varied for this case."], "doubts": ["Some of these results are doubtful; see the notes after them."], "reacting_bonds": {"site_and_mechanism": "GaCl₂ goes to the As atom and Cl to the Ga atom", "bonds_to_form": ["Ga103–As13", "Cl104–Ga4"], "bonds_to_break": ["Ga103–Cl104"]}, "outcome": "One saddle was found on the path.", "values": [{"quantity": "barrier", "definition": "The energy of the saddle less that of the path's start.", "eV": {"r²SCAN+rVV10": 0.12, "HSE06-D3(BJ)": 0.09, "rev-vdW-DF2": 0.13, "RPBE": 0.19, "ωB97M-V": 0.16}, "agreement": "The slab's 4 methods with dispersion span 0.07 eV, or 58% of r²SCAN+rVV10's value.", "zero_point_term_to_add_eV": {"r²SCAN+rVV10": -0.01}}, {"quantity": "saddle's energy from the gas", "definition": "The energy of the saddle less that of the reactants apart. It's negative where the saddle lies below the gas's level.", "eV": {"r²SCAN+rVV10": -1.7, "HSE06-D3(BJ)": -1.93, "rev-vdW-DF2": -1.39, "RPBE": -0.41, "ωB97M-V": -1.66}, "agreement": "The slab's 4 methods with dispersion agree on the sign, and span 0.54 eV, or 32% of r²SCAN+rVV10's value. RPBE, without dispersion, has the same sign as r²SCAN+rVV10.", "zero_point_term_to_add_eV": {"r²SCAN+rVV10": 0.02}}, {"quantity": "reverse barrier, with further reactions"}, {"quantity": "adsorption energy", "definition": "The energy of the path's start less that of the reactants apart. It's negative where the gas binds, before it reacts. Only places near the reacting sites were searched.", "eV": {"r²SCAN+rVV10": -1.82, "HSE06-D3(BJ)": -2.02, "rev-vdW-DF2": -1.52, "RPBE": -0.6, "ωB97M-V": -1.82}, "agreement": "The slab's 4 methods with dispersion agree on the sign, and span 0.50 eV, or 27% of r²SCAN+rVV10's value. RPBE, without dispersion, has the same sign as r²SCAN+rVV10.", "zero_point_term_to_add_eV": {"r²SCAN+rVV10": 0.02}}, {"quantity": "reaction energy, with further reactions"}, {"quantity": "reaction energy to the lowest product found"}], "rate_constants": {"about": "log₁₀ of rates in s⁻¹ over one saddle at one site, by harmonic transition-state theory. Each takes its method's energies, and r²SCAN+rVV10's quantum vibrations of the atoms that the zero-point terms cover, with those under 50 cm⁻¹ raised to that. The spread is that of the methods with dispersion. It isn't the whole error, since tunnelling, other paths, anharmonic motion and the other atoms' entropy are left out. None is given where a barrier is too low for the theory, or from a molecule that the method binds by under 3kT. They haven't been checked against measurements, and aren't rates of growth or etching.", "tables": [{"of": "From the path's start over the saddle. The molecule can desorb instead, so this doesn't rank gases by how readily they react.", "rates": [{"celsius": 400, "log10_per_second": {"r²SCAN+rVV10": 11.6, "HSE06-D3(BJ)": 11.7, "rev-vdW-DF2": 11.5, "RPBE": 11.0, "ωB97M-V": 11.2}, "spread_in_decades": 0.5}, {"celsius": 550, "log10_per_second": {"r²SCAN+rVV10": 11.7, "HSE06-D3(BJ)": 11.9, "rev-vdW-DF2": 11.7, "RPBE": 11.3, "ωB97M-V": 11.4}, "spread_in_decades": 0.5}, {"celsius": 700, "log10_per_second": {"r²SCAN+rVV10": 11.8, "HSE06-D3(BJ)": 12.0, "rev-vdW-DF2": 11.8, "RPBE": 11.5, "ωB97M-V": 11.6}, "spread_in_decades": 0.4}]}]}, "states": {"about": "All of these are r²SCAN+rVV10's, unless a key names another method. An atom's number is its place in the cell, and a bonded neighbour is any atom within about 1.3 times the sum of the covalent radii, which at a saddle can be a mere contact. Energies count from the surface before the step, with any arriving gas far away. An imaginary wavenumber is from DFT's curvature along a direction that the optimiser's model gave, so its size is a lower limit. A slab's gap and edges are those of the whole thin slab at its k-points, surface states and underside included, so they aren't the material's own. Those points omit Γ, so they can overstate even the slab's gap, and serve only to compare states. Where a molecule has no bound empty level, its LUMO is a state of its box. The dipole is the whole cell's, and is positive where its positive end is on top.", "in_order": [{"state": "the surface before the step", "is": "a minimum", "bonded_neighbours_Å": {"Ga4": "As13 2.40, As17 2.40, As14 2.49", "As13": "Ga4 2.40, Ga3 2.40, Ga25 2.50"}, "bader_charges_e": {"Ga4": 0.63, "As13": -0.56}, "gap_eV": {"r²SCAN+rVV10": 1.33, "HSE06-D3(BJ)": 1.68}, "band_edges_from_the_vacuum_eV": {"r²SCAN+rVV10": {"highest_filled": -4.57, "lowest_empty": -3.23}, "HSE06-D3(BJ)": {"highest_filled": -4.68, "lowest_empty": -2.99}}, "dipole_e_Å": 0.04}, {"state": "the arriving gas", "is": "a molecule of GaCl₃", "lengths_Å": {"Ga103–Cl104": 2.1}, "bonded_neighbours_Å": {"Ga103": "Cl104 2.10, Cl105 2.10, Cl106 2.10", "Cl104": "Ga103 2.10"}, "bader_charges_e": {"Ga103": 1.61, "Cl104": -0.54}, "homo_lumo_gap_eV": {"r²SCAN+rVV10": 5.66, "HSE06-D3(BJ)": 6.6}}, {"state": "the path's start", "is": "a minimum", "energy_eV": -1.82, "lengths_Å": {"Ga103–As13": 2.4, "Cl104–Ga4": 2.48, "Ga103–Cl104": 2.31}, "bonded_neighbours_Å": {"Ga4": "As17 2.41, As13 2.44, As14 2.47, Cl104 2.48", "As13": "Ga103 2.40, Ga4 2.44, Ga3 2.44, Ga25 2.48", "Ga103": "Cl105 2.13, Cl104 2.31, Cl106 2.31, As13 2.40", "Cl104": "Ga103 2.31, Ga4 2.48"}, "bader_charges_e": {"Ga4": 0.82, "As13": -0.74, "Ga103": 1.38, "Cl104": -0.61, "sum over the atoms from the gas": -0.42}, "gap_eV": {"r²SCAN+rVV10": 1.38, "HSE06-D3(BJ)": 1.74}, "dipole_e_Å": -0.44, "other_bonds_since_the_reactants": "Ga3–Cl106 formed"}, {"state": "the saddle", "is": "a saddle", "energy_eV": -1.7, "lengths_Å": {"Ga103–As13": 2.4, "Cl104–Ga4": 2.32, "Ga103–Cl104": 2.68}, "angles_deg": {"Cl104–Ga103–As13": 83, "Ga103–Cl104–Ga4": 90}, "imaginary_wavenumber_per_cm": 71, "bonded_neighbours_Å": {"Ga4": "Cl104 2.32, As13 2.43, As17 2.43, As14 2.48", "As13": "Ga103 2.40, Ga25 2.42, Ga4 2.43, Ga3 2.43", "Ga103": "Cl105 2.15, Cl106 2.44, Cl104 2.68, As13 2.40, As21 2.96", "Cl104": "Ga4 2.32, Ga103 2.68"}, "bader_charges_e": {"Ga4": 0.9, "As13": -0.69, "Ga103": 1.26, "Cl104": -0.63, "sum over the atoms from the gas": -0.56}, "gap_eV": {"r²SCAN+rVV10": 1.38, "HSE06-D3(BJ)": 1.76}, "dipole_e_Å": -0.59, "other_bonds_since_the_reactants": "Ga3–Cl106 and As21–Ga103 formed"}, {"state": "the path's end", "is": "a minimum", "energy_eV": -2.5, "lengths_Å": {"Ga103–As13": 2.41, "Cl104–Ga4": 2.18, "Ga103–Cl104": 4.38}, "bonded_neighbours_Å": {"Ga4": "Cl104 2.18, As17 2.44, As13 2.45, As14 2.51", "As13": "Ga103 2.41, Ga25 2.43, Ga4 2.45, Ga3 2.45", "Ga103": "Cl105 2.16, As13 2.41, As21 2.47, As11 2.47", "Cl104": "Ga4 2.18"}, "bader_charges_e": {"Ga4": 0.98, "As13": -0.75, "Ga103": 1.05, "Cl104": -0.62, "sum over the atoms from the gas": -0.77}, "gap_eV": {"r²SCAN+rVV10": 1.36, "HSE06-D3(BJ)": 1.74}, "dipole_e_Å": -1.04, "other_bonds_since_the_reactants": "Ga3–Cl106, As11–Ga103 and As21–Ga103 formed, and Ga103–Cl106 parted"}]}, "structures": {"about": "Positions in Å of the reacting groups and the atoms that hold them, with the vacuum along +z. The slab is periodic in its plane, so two bonded atoms may be printed a cell apart. The minima and saddles are r²SCAN+rVV10's.", "the path's start": "Ga3 12.76 2.16 17.74; Ga4 9.32 4.15 17.73; As11 7.23 0.06 17.39; As13 10.39 2.03 17.18; As14 6.89 4.04 17.27; As17 10.26 6.34 17.45; As21 10.27 -1.70 17.39; Ga25 10.32 1.91 14.70; Ga103 10.02 1.41 19.47; Cl104 9.17 3.46 20.12; Cl105 9.15 -0.10 20.70; Cl106 12.23 1.69 20.12", "the saddle": "Ga3 12.71 2.07 17.79; Ga4 9.28 4.06 17.87; As11 7.19 0.07 17.38; As13 10.40 2.06 17.06; As14 6.88 4.04 17.24; As17 10.23 6.27 17.51; As21 10.33 -1.71 17.42; Ga25 10.33 1.92 14.65; Ga103 9.82 0.75 18.98; Cl104 9.07 3.12 19.98; Cl105 8.93 -0.39 20.57; Cl106 12.01 1.22 19.93", "the path's end": "Ga3 12.72 2.12 18.08; Ga4 9.31 4.09 18.08; As11 6.98 0.03 17.29; As13 10.39 2.03 17.31; As14 6.93 4.05 17.27; As17 10.23 6.25 17.44; As21 10.37 -1.93 17.29; Ga25 10.37 1.99 14.88; Ga103 9.27 0.09 18.21; Cl104 9.08 3.96 20.24; Cl105 9.11 -0.19 20.34; Cl106 12.72 1.86 20.24"}, "notes_on_the_results": {"doubts": ["By the path's end, Ga3–Cl106, As11–Ga103 and As21–Ga103 formed, and Ga103–Cl106 parted too. The equation doesn't show that, and the energies include it."]}, "run_times": ["relaxations with the learned potential PET-MAD and D3(BJ) (102 atoms): 23 s on 8 vCPUs (AMD EPYC).", "search for the step's paths with the learned potential PET-MAD and D3(BJ) (106 atoms): 1,920 s on 16 vCPUs (AMD EPYC).", "r²SCAN+rVV10 relaxation in our DFT code, with the learned potential PET-MAD choosing the steps, 5 runs (102 to 106 atoms): 140 to 438 s each on 16 vCPUs (AMD EPYC, Intel Xeon).", "r²SCAN+rVV10 single point in our DFT code, with a search for lower electronic states, 8 runs (102 to 106 atoms): 202 to 981 s each on 16 vCPUs (AMD EPYC, Intel Xeon).", "r²SCAN+rVV10 relaxation of a molecule in our DFT code, with the learned potential PET-MAD choosing the steps (4 atoms): 15 s on 8 vCPUs (AMD EPYC).", "r²SCAN+rVV10 single point of a molecule in our DFT code, with a search for lower electronic states (4 atoms): 17 s on 8 vCPUs (AMD EPYC).", "r²SCAN+rVV10 search for saddles and their ends in our DFT code, with the learned potential PET-MAD choosing the steps (106 atoms): 967 s on 16 vCPUs (AMD EPYC).", "rev-vdW-DF2 single point of a molecule in our DFT code, with a search for lower electronic states (4 atoms): 13 s on 8 vCPUs (AMD EPYC).", "RPBE single point of a molecule in our DFT code, with a search for lower electronic states (4 atoms): 8 s on 8 vCPUs (AMD EPYC).", "HSE06-D3(BJ) single point of a molecule in our DFT code, with a search for lower electronic states (4 atoms): 15 s on 8 vCPUs (AMD EPYC).", "ωB97M-V single point of a molecule in our DFT code, with a search for lower electronic states (4 atoms): 29 s on 8 vCPUs (AMD EPYC).", "rev-vdW-DF2 single point in our DFT code, with a search for lower electronic states, 2 runs (102 to 106 atoms): 246 to 377 s each on 16 vCPUs (AMD EPYC, AMD EPYC 9755).", "RPBE single point in our DFT code, with a search for lower electronic states, 2 runs (102 to 106 atoms): 143 to 339 s each on 16 vCPUs (AMD EPYC, AMD EPYC 9755).", "HSE06-D3(BJ) single point in our DFT code, with a search for lower electronic states (102 atoms): 1,912 s on 32 vCPUs (AMD EPYC 9755).", "ωB97M-V single point in our DFT code, with a search for lower electronic states (102 atoms): 6,812 s on 32 vCPUs (AMD EPYC 9755).", "rev-vdW-DF2 single points on 3 structures in our DFT code, with a search for lower electronic states (106 atoms): 1,833 s on 16 vCPUs (Intel Xeon).", "RPBE single points on 3 structures in our DFT code, with a search for lower electronic states (106 atoms): 544 s on 16 vCPUs (AMD EPYC).", "HSE06-D3(BJ) single points on 3 structures in our DFT code, with a search for lower electronic states (106 atoms): 2,100 s on 32 vCPUs (AMD EPYC).", "ωB97M-V single points on 3 structures in our DFT code, with a search for lower electronic states (106 atoms): 302 s on one H100.", "r²SCAN+rVV10 force constants by finite differences in our DFT code, 4 runs (102 to 106 atoms): 1,665 to 3,085 s each on 16 vCPUs (AMD EPYC, Intel Xeon).", "r²SCAN+rVV10 force constants by finite differences in our DFT code (4 atoms): 50 s on 8 vCPUs (AMD EPYC).", "search for the lowest product with the learned potential PET-MAD and D3(BJ) (106 atoms): 263 s on 16 vCPUs (Intel Xeon).", "HSE06-D3(BJ) single point in our DFT code, with a search for lower electronic states (106 atoms): 40 s on one H100.", "ωB97M-V single point in our DFT code, with a search for lower electronic states (106 atoms): 105 s on one H100."]}